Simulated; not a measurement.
{"formula": "Sr5CaMg6", "space_group": "Immm", "property": "plasma frequency and Fermi velocity", "method": {"name": "r²SCAN", "program": "The DFT code and BoltzTraP2 26.3.1", "known_error": "In our tests on 28 metals, its plasma frequencies missed the measured ones by 13% in the median and were mostly too high, most of all in the magnets Fe and FeSn, at 1.7 and 2.6 times the measured."}, "notes": ["BoltzTraP2 interpolated the bands from 12926 irreducible k-points. The sums over the Fermi surface are at 300 K, without spin–orbit coupling. The plasma frequency is Drude's, unscreened. All electrons are taken to have one mean free path λ, which isn't calculated. Correlations that make electrons heavier are left out."], "structure": {"cell": {"a": 5.874, "b": 8.345, "c": 17.628}, "sites": [["Sr", "2a", 0, 0, 0], ["Sr", "4i", 0, 0, 0.3284], ["Sr", "4j", 0.5, 0, 0.1644], ["Ca", "2d", 0.5, 0, 0.5], ["Mg", "4h", 0, 0.2299, 0.5], ["Mg", "8l", 0, 0.2602, 0.162]], "relaxed_in": "r²SCAN", "starting_structure": "a calculated one from the Alexandria database"}, "values": {"plasma_frequency_eV": 4.05, "rms_fermi_velocity_1e5_m_per_s": 5.15, "resistivity_times_mean_free_path_1e-16_ohm_m2": 16.7, "lowest_plasma_frequency_eV": 3.76, "highest_plasma_frequency_eV": 4.31, "resistivity_times_mean_free_path_along_best_axis_1e-16_ohm_m2": 14.9, "resistivity_times_mean_free_path_along_worst_axis_1e-16_ohm_m2": 18.7}, "ground_state": {"method": "r²SCAN", "program": "dft", "energy_above_hull_meV_per_atom": 41, "magnetic_order": "none"}, "notes_on_the_results": {"notes": ["The plasma frequency is 4.31 eV along b, 4.06 along c and 3.76 along a, with a root mean square of 4.05. On their own k-mesh, these sums have 0.85 states per eV and atom at the Fermi level.", "The resistivity times λ is 14.9 × 10⁻¹⁶ Ω m² along b, 17.0 along c and 18.7 along a, with a harmonic mean of 16.7."]}, "run_times": {"this_property": ["r²SCAN single point with band energies, 19 runs (12 atoms, 120 k-points): from 8 s (bands at 40 k-points) to 1.7 min (bands at 2,154 k-points) on 16 vCPUs (AMD EPYC), summing to 14 min.", "BoltzTraP2, band interpolation and Boltzmann transport, 5 runs (12 atoms, 10 bands): from 4 s (40 irreducible k-points) to 24 s (1,634 irreducible k-points) on 4 vCPUs (Intel Xeon), summing to 52 s.", "BoltzTraP2, band interpolation and Boltzmann transport, 2 runs (12 atoms, 10 bands): 50 s (4,232 irreducible k-points) and 11 min (12,926 irreducible k-points) on 32 vCPUs.", "Together these used 10 vCPU-hours."]}}